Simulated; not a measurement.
{"formula": "ScInS2", "space_group": "R-3m", "property": "surface energy and band edges", "of": {"face": "(0 0 0 1)", "termination": "half a plane of In, with S at 2.28 Å beneath it as cut"}, "method": {"name": "r²SCAN on a slab, with HSE06 for the band edges that are marked so", "program": "dft", "known_error": "In our tests on ten faces, ionisation energies were on average 0.4 eV off in HSE06 and 0.8 in r²SCAN, and up to 1.1 and 1.7 too low (MgO), and seven faces' affinities 0.3 and 0.4 eV off on average, and up to 0.9 and 1.2; the surface energy is untested."}, "notes": ["The cut leaves half of one plane on each side, and a face that ends in a whole plane can have very different values.", "The cut breaks 24.6 In–S (3.15 Å) bonds per nm², for the two new faces together.", "The slab is bare and stoichiometric. A learned potential (PET-OMat) chose its cut and starting positions, from which r²SCAN relaxed it, with its middle held. A reconstruction may have been missed."], "caution": "Some of these results are doubtful; see the notes after them.", "structure": {"cell": {"a": 3.753, "c": 22.289}, "sites": [["Sc", "3a", 0, 0, 0], ["In", "3b", 0, 0, 0.5], ["S", "6c", 0, 0, 0.2691]], "relaxed_in": "r²SCAN", "starting_structure": "a calculated one from the Alexandria database", "slab": {"atoms": 24, "thickness_A": 22.3, "surface_cell": {"a": 3.75, "b": 6.5, "gamma": 90.0}}}, "values": {"surface_energy_J_per_m2": 0.051, "ionisation_energy_eV": 4.16, "electron_affinity_eV": 3.54, "ionisation_energy_hse06_eV": 4.26, "electron_affinity_hse06_eV": 3.43, "gap_at_face_eV": 0.62, "tensile_surface_stress_averaged_over_directions_N_per_m": 0.3, "outer_atoms_move_out_from_slab_middle_A": {"In": -0.42}}, "ground_state": {"method": "r²SCAN", "program": "dft", "energy_above_hull_meV_per_atom": 49, "magnetic_order": "none"}, "notes_on_the_results": {"notes": ["The face is weakly bound and r²SCAN lacks long-range dispersion forces, so its surface energy may be too low.", "The remaining notes are on the crystal's structure and ground state.", "Another structure of this formula, one built by analogy with a form of TlScS₂, in space group P6_3/mmc, lies 7 meV per atom below the crystal.", "At its size, the gap in r²SCAN is typically 20 to 40% too narrow, by our tests, and can be under half the real one."]}, "run_times": {"this_property": ["The learned potential PET-OMat, first guess at the structure, which DFT may not use (4 atoms): 10 s on 4 vCPUs (AMD EPYC).", "The learned potential PET-OMat, screening and relaxations of candidate slabs, 2 runs (at most 128 atoms): 42 s (1 face) and 2.8 min (13 faces) on 16 vCPUs (AMD EPYC).", "r²SCAN relaxation in a fixed cell, 4 runs (cell with vacuum): from 12 s (16 atoms, 24 k-points, 5 steps) to 60 s (28 atoms, 12 k-points, 8 steps) on 16 vCPUs, summing to 2.0 min.", "r²SCAN single point, 5 runs: from 12 s (16 atoms, 15 k-points, cell with vacuum) to 32 s (28 atoms, 10 k-points, cell with vacuum) on 4 vCPUs (AMD EPYC), summing to 96 s.", "r²SCAN single point, 3 runs (cell with vacuum): from 14 s (24 atoms, 40 k-points) to 21 s (40 atoms, 24 k-points) on 16 vCPUs (AMD EPYC), summing to 52 s.", "r²SCAN single point with band energies, 2 runs (cell with vacuum): 13 s (24 atoms, 40 k-points, bands at 26 k-points) and 39 s (40 atoms, 24 k-points, bands at 21 k-points) on 16 vCPUs (AMD EPYC).", "r²SCAN single point with band energies, 2 runs (4 atoms, bands at 1 k-point): 5 s (196 k-points) and 5 s (256 k-points) on 4 vCPUs (AMD EPYC).", "HSE06 single point with band energies (4 atoms, 196 k-points, bands at 2 k-points): 11 s on 16 vCPUs (AMD EPYC).", "HSE06 single point, 2 runs (cell with vacuum): 23 s (16 atoms, 15 k-points) and 66 s (28 atoms, 10 k-points) on 16 vCPUs (AMD EPYC).", "Together these used 2.5 vCPU-hours.", "These runs were for 2 cuts of its faces together."]}}